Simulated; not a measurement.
{"formula": "C8H16LiNO", "space_group": "P-1", "property": "orbital make-up of the electronic states", "method": {"name": "r²SCAN+rVV10, with Löwdin's projections of the states", "program": "our DFT code", "known_error": "In our tests on 61 crystals, our DFT code and VASP agreed within 0.05 eV on a centre and 1 point on a share nine times in ten, but another choice of orbitals often changes a share by 10 to 60% of itself, and typically moves a centre by 0.1 eV, or by 0.3 for an early metal's d and 0.7 for a metal's p."}, "notes": ["Our DFT code projects the states on free atoms' orbitals, made orthogonal by Löwdin's method, and our own script averages over energy, so counts and shares are approximate.", "A shell's centre is the mean energy of the middle 80% of its filled states, over all its element's atoms, and its marks are the means around their 10% and 90% points. Its count includes its share of the bonds, so a formally empty shell has one too.", "What a shell has below the lowest energy that is counted, as in the 2s bands of N, O and F, is left out, so its count can be short.", "Energies are from the valence-band top, and states are counted down to −12 eV. A shell may have gaps between its marks, so its centre is a mean and needn't be a level. Weight in a distant band can pull a mark far out, and the centre too.", "The shares of the highest filled and the lowest empty state are means over any states that are degenerate with them. Those within 0.3 eV can differ, since a flatter band nearby can outweigh that state.", "The rest of the states lies in shells that aren't named, such as most elements' outer s, or in no orbital, as between the atoms. At the lowest empty state it is so large that the named shells are a poor description. Most metals' empty p shells aren't projected on, so their neighbours' counts and shares take in part of that weight.", "The remaining notes are on the crystal's structure and ground state.", "In a crystal of molecules, the gap in r²SCAN+rVV10 was typically 35 to 45% narrower than by G₀W₀ in our tests."], "values": {"filled_shells": {"C 2p": {"electrons_per_atom": 2.9, "centre_eV": -6.31, "lower_mark_eV": -9.4, "upper_mark_eV": -2.2}, "O 2p": {"electrons_per_atom": 4.2, "centre_eV": -6.14, "lower_mark_eV": -9.4, "upper_mark_eV": -3.2}, "N 2p": {"electrons_per_atom": 3.2, "centre_eV": -5.41, "lower_mark_eV": -9.2, "upper_mark_eV": -2.2}, "H 1s": {"electrons_per_atom": 0.6, "centre_eV": -6.59, "lower_mark_eV": -9.8, "upper_mark_eV": -3.9}}, "shares_within_0.3_eV_of_the_valence_band_top_percent": {"C 2p": 91, "H 1s": 1, "the rest": 7}, "shares_within_0.3_eV_of_the_conduction_band_bottom_percent": {"C 2p": 35, "H 1s": 26, "N 2p": 1, "the rest": 38}, "shares_of_the_highest_filled_state_percent": {"C 2p": 92, "H 1s": 1, "N 2p": 1, "the rest": 7}, "shares_of_the_lowest_empty_state_percent": {"H 1s": 33, "C 2p": 19, "N 2p": 1, "the rest": 47}}, "structure": {"cell": {"a": 7.174, "b": 7.961, "c": 8.539, "alpha": 107.5, "beta": 100.18, "gamma": 92.12}, "sites": [["Li", "2i", 0.0567, 0.3575, 0.4818], ["C", "2i", 0.1046, 0.3349, 0.8261], ["C", "2i", 0.1729, 0.1142, 0.1866], ["C", "2i", 0.2447, 0.6095, 0.5463], ["C", "2i", 0.2586, 0.1298, 0.6285], ["C", "2i", 0.3002, 0.0912, 0.4538], ["C", "2i", 0.3188, 0.6189, 0.7174], ["C", "2i", 0.3355, 0.7609, 0.8577], ["C", "2i", 0.3739, 0.4444, 0.7396], ["O", "2i", 0.144, 0.1394, 0.3529], ["N", "2i", 0.2077, 0.3111, 0.6893], ["H", "2i", 0.0261, 0.7544, 0.2159], ["H", "2i", 0.0677, 0.4711, 0.8645], ["H", "2i", 0.0512, 0.1618, 0.1224], ["H", "2i", 0.1375, 0.0403, 0.625], ["H", "2i", 0.1909, 0.3096, 0.9355], ["H", "2i", 0.1794, 0.9736, 0.1222], ["H", "2i", 0.2403, 0.7374, 0.5231], ["H", "2i", 0.306, 0.1875, 0.1881], ["H", "2i", 0.312, 0.5169, 0.4548], ["H", "2i", 0.3057, 0.8918, 0.8516], ["H", "2i", 0.3157, 0.9496, 0.4008], ["H", "2i", 0.3814, 0.1031, 0.7123], ["H", "2i", 0.3824, 0.7479, 0.9811], ["H", "2i", 0.4312, 0.1662, 0.4521], ["H", "2i", 0.4443, 0.4616, 0.8694], ["H", "2i", 0.4755, 0.3937, 0.6592]], "relaxed_in": "r²SCAN+rVV10", "starting_structure": "a measured one from the Crystallography Open Database"}, "ground_state": {"method": "r²SCAN+rVV10", "program": "our DFT code", "energy_above_hull_meV_per_atom": 214, "magnetic_order": "none"}, "notes_on_the_results": {"notes": ["The remaining notes are on the crystal's structure and ground state.", "Its volume ends 7% smaller than in the measured structure from which it began. The calculation leaves out thermal and zero-point expansion."]}, "run_times": {"this_property": ["Our DFT code, r²SCAN+rVV10 single point with density of states (54 atoms, 4×4×4 k-mesh, 448-point k-mesh for the density of states): 98 s on 16 vCPUs (AMD EPYC)."]}}